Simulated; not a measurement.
{"formula": "Nb2OF8", "space_group": "P2/c", "property": "point defect", "of": {"defect": "Ti on Nb's site", "site": ["Nb", "4g", 0.036, 0.0937, 0.1538]}, "method": {"name": "r²SCAN+rVV10 supercell at one k-point, searched from several starting structures in PBEsol, corrected for its size, and set against HSE06's band edges", "program": "VASP 6.6.1, with our DFT code for the band edges and the permittivity, and pydefect 0.10.1 for the correction", "known_error": "Twenty-four acceptors' levels were 0.26 eV from measured ones on average, and mostly too deep; formation energies were 0.5 eV off for Schottky and Frenkel pairs, nearly all in halides, and a like calculation of neutral oxygen vacancies was 0.8 eV off."}, "notes": ["Charges from +3 to −1 were calculated, in a supercell of 88 atoms whose images lie 9.9 Å apart. There, at one mean-value k-point, away from Γ, VASP relaxed 15 defect structures with PBEsol, and then, with r²SCAN+rVV10, the best at each charge that the defect held. A relaxation stops, often at its first step in the second functional, once it is predicted to gain under 4 meV more in the first or 8 meV in the second, and that gain is counted. One that runs out of steps may have up to 50 meV left. The size correction (after Kumagai and Oba) uses a static permittivity of 5.1 to 8.0 by axis. Of two sites it is on the one that is lowest at a charge of −1, by 0.32 eV in PBEsol. Its other charges were started only there, and on another site its levels may differ.", "Only the nearest neighbours are listed, so longer bonds may be left out.", "The remaining notes are on the crystal's structure and ground state.", "In a wide-gap oxide of Ti, V, Nb, Ta, Mo or W, the gap in r²SCAN+rVV10 is typically 0 to 15% below the measured edge of absorption, by our tests."], "caution": "Some of these results are doubtful; see the notes after them.", "structure": {"cell": {"a": 8.514, "b": 4.965, "c": 15.336, "beta": 105.94}, "sites": [["Nb", "4g", 0.036, 0.0937, 0.1538], ["Nb", "4g", 0.422, 0.2376, 0.6197], ["O", "4g", 0.2048, 0.06, 0.6277], ["F", "2e", 0, 0.8149, 0.25], ["F", "2f", 0.5, 0.9249, 0.25], ["F", "4g", 0.0197, 0.4261, 0.0987], ["F", "4g", 0.1374, 0.069, 0.9286], ["F", "4g", 0.1485, 0.2335, 0.2775], ["F", "4g", 0.3273, 0.3804, 0.5074], ["F", "4g", 0.3518, 0.5175, 0.682], ["F", "4g", 0.3656, 0.3508, 0.8595], ["F", "4g", 0.4642, 0.105, 0.081]], "relaxed_in": "r²SCAN+rVV10", "starting_structure": "a calculated one from the Materials Project"}, "values": {"stable_charges": null, "transition_levels": null}, "ground_state": {"method": "r²SCAN+rVV10", "program": "our DFT code", "energy_above_hull_meV_per_atom": 42, "magnetic_order": "none"}, "notes_on_the_results": {"notes": ["The band edges are HSE06's, by our DFT code, 6.4 eV apart. Aligned by the mean electrostatic potential, HSE06's valence-band top lies 0.87 eV below r²SCAN+rVV10's, and its conduction-band bottom 0.43 eV above r²SCAN+rVV10's, whose gap is 5.08 eV with the supercell's settings. Unless it is said below, a deep level stays put while those edges move, so its depth changes by that edge's shift.", "The defect's levels aren't settled, since at a charge of +3, +2 and +1 a run didn't finish or didn't settle.", "The study goes on without counting those runs of the defect, so none of the numbers below is settled. That leaves no calculated state at a charge of +3 and +2, though one there may be stable. It may lie far lower, so any formation energy below may be far too high, and any charge beyond those that were calculated is a guess. As the Fermi level rises through the gap, the defect's charge goes from 0 to −1. (0/−1) lies 2.52 eV above the valence-band top and 3.86 eV below the conduction-band bottom. A missing state could only deepen the acceptor level.", "At a charge of −1, it has 1 O at 1.78 Å and 4 F at 1.78 to 2.14 Å, where Nb had 1 O at 1.77 Å and 4 F at 1.84 to 2.11 Å. At a charge of 0, with one unpaired electron and 78% of the atoms' spin on one O, it has 5 F at 1.75 to 2.11 Å and 1 O at 1.95 Å, where Nb had 1 O at 1.77 Å and 4 F at 1.84 to 2.11 Å, and lies 0.3 Å off the site.", "Formation energy, not settled: 0.89 eV with the Fermi level in mid-gap (1.56 eV at the valence-band top and −2.30 eV at the conduction-band bottom), under the conditions of growth that favour the defect most, with chemical potentials, counted from the elements at 0 K, of −8.65 eV for Ti and −8.12 eV for Nb, in equilibrium with O₂ gas at 1000 K and 1 bar, solid NbF₅ from the Materials Project, solid NbOF₃ from our own calculations and solid TiF₄ from our own calculations. Where the energy is below zero, the defect would form until it had moved the Fermi level. These energies put the crystal 42 meV per atom above its competing phases of other formulas, so it is taken as level with them, which narrows the chemical potentials' range or fixes them.", "At a charge of 0 the defect can capture an electron from the conduction-band bottom, which frees 3.86 eV. Its luminescence isn't settled, since its levels aren't, so these numbers are only for information. The atoms then move, by 4.1 amu^½ Å in mass-weighted distance, and give 1.93 eV to phonons, so the emission peaks at 1.93 eV. Of that relaxation, 0.39 eV is the correction for the cell's size, mostly for the ions' polarisation beyond it. The motion and its forces are only those within the cell. By the forces that set off that motion, the phonons' mean energy is 51 meV, and so the Huang–Rhys factor is 38. That makes the band 0.74 eV wide at half its height in the cold, and 0.85 eV at 300 K. The two states' parabolas cross 0.48 eV up, which is the classical barrier to capture without light. Any error in HSE06's gap passes into these energies.", "At a charge of +3, +2 and +1 at least one starting structure didn't settle, or rearranged the whole cell, and is left out. Where Ti has a partly filled d or f shell, its levels are less sure, since r²SCAN misplaces such a shell.", "The remaining notes are on the crystal's structure and ground state.", "The crystal's relaxation moved far from the starting structure."]}, "run_times": {"this_property": ["Our DFT code, r²SCAN single point (44 atoms, 18 k-points): 27 s on 4 vCPUs (Intel Xeon 6975P-C).", "Our DFT code, r²SCAN single point (44 atoms, 64 k-points): 20 s on 16 vCPUs (AMD EPYC).", "Our DFT code, r²SCAN single point with band energies, 4 runs (44 atoms): from 12 s (18 k-points, bands at 11 k-points) to 29 s (18 k-points, bands at 60 k-points) on 16 vCPUs, summing to 83 s.", "Our DFT code, HSE06 single point with band energies (44 atoms, 8 k-points, bands at 2 k-points): 2.2 min on 16 vCPUs (AMD EPYC).", "Our DFT code, r²SCAN DFPT Γ-point phonons, permittivity and Born charges with their ground state (44 atoms, 18 k-points, further k-points of its own for the field's response): 3.5 min on 16 vCPUs (Intel Xeon).", "pydefect, finite-size charge corrections, 11 runs: 2 to 3 s each on 4 vCPUs (AMD EPYC), summing to 27 s.", "Its runs, timed or not, include those on the perfect crystal, and any on an element, but not those behind its hull of competing phases."]}}